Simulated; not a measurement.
{"formula": "AgGa4Al5", "space_group": "C2/m", "property": "Bader charges", "method": {"name": "r²SCAN, with Bader's analysis of the density", "program": "our DFT code", "known_error": "In our tests on over 100 crystals, our DFT code's and VASP's mean charges of an element differed by 0.01 e in the median, and by about 0.3 e at most, in perchlorates, where our DFT code's match a calculation with all the electrons."}, "notes": ["Sites are numbered by element in the order of the structure's list, and are given only where an element's atoms differ by 0.05 e or more.", "A Bader charge is not an oxidation state: in a salt it's usually smaller, and in an alloy it also counts how the atoms share the space.", "Our own script averages the atoms' charges, and gives any maximum of the density on a bond between two like atoms of a non-metal or metalloid to those atoms.", "Electrons between the atoms, as in an electride, count as an atom's unless the density has a maximum there."], "structure": {"cell": {"a": 5.065, "b": 2.925, "c": 22.356, "beta": 94.15}, "sites": [["Ag", "2a", 0, 0, 0], ["Ga", "4i", 0.2005, 0, 0.601], ["Ga", "4i", 0.3984, 0, 0.1986], ["Al", "2d", 0, 0.5, 0.5], ["Al", "4i", 0.0985, 0, 0.2977], ["Al", "4i", 0.3013, 0, 0.9008]], "relaxed_in": "r²SCAN", "starting_structure": "a calculated one from the Alexandria database"}, "values": {"mean_charges_e": {"Ag": -0.72, "Ga": -0.56, "Al": 0.59}, "charges_of_unlike_sites_e": {"Ga1": -0.5, "Ga2": -0.62, "Al1": 0.51, "Al2": 0.55, "Al3": 0.67}, "mean_basin_volumes_Å3": {"Ag": 19.7, "Ga": 19.1, "Al": 13.8}}, "ground_state": {"method": "r²SCAN", "program": "our DFT code", "energy_above_hull_meV_per_atom": 75, "magnetic_order": "none"}, "notes_on_the_results": {"notes": ["The remaining notes are on the crystal's structure and ground state.", "The crystal's structure is within 0.1 Å of space group R-3m."]}, "run_times": {"this_property": ["Our DFT code, r²SCAN single point with Bader charges (10 atoms, 648 k-points): 16 s on 16 vCPUs (AMD EPYC)."]}}